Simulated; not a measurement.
{"formula": "LaVOS2", "space_group": "C2/m", "property": "lattice thermal conductivity", "of": {"temperature_K": 300}, "method": {"name": "the phonons' Boltzmann equation with three-phonon, four-phonon and isotope scattering but none by spins, and wave-like tunnelling between branches, on forces from r²SCAN", "program": "The DFT code, phono3py 4.13 and FourPhonon 1.3, with our own scripts for the force constants", "known_error": "Our test against measurement left out runs that failed such a check."}, "notes": ["The crystal is taken as perfectly ordered, and any mixing of its elements on one kind of site, as in a solid solution, would usually lower the conductivity, and greatly if their masses differ widely.", "The forces are those of the antiferromagnetic state that was calculated, at 0 K. Heat that the spins carry is left out, and so is their scattering of phonons. That scattering would lower the lattice's part, above all where the spins are disordered. In our test at 300 K, MnF₂, MnO and MnTe, and NiO and Fe₂O₃ with a U, came out at 0.7 to 1.4 times their measured conductivities, but Cr₂O₃ at 3.4 times.", "An element's sites are numbered in the order in which the structure lists them.", "Wavevectors q are in the reciprocal axes of the conventional cell.", "The remaining notes are on the crystal's structure and ground state.", "r²SCAN can choose the wrong magnetic order, or give one to a crystal that really has none."], "caution": "Some of these results are doubtful; see the notes after them.", "values": {"conductivity_W_per_m_K": null}, "structure": {"cell": {"a": 11.532, "b": 3.764, "c": 8.115, "beta": 90.5}, "sites": [["La", "4i", 0.2358, 0, 0.7097], ["V", "2a", 0, 0, 0], ["V", "2d", 0, 0.5, 0.5], ["O", "4i", 0.3357, 0, 0.4409], ["S", "4i", 0.041, 0, 0.301], ["S", "4i", 0.3646, 0, 0.035]], "relaxed_in": "r²SCAN", "starting_structure": "a guess, made by putting other elements into another crystal's structure, and relaxing or resizing it with learned potentials"}, "ground_state": {"method": "r²SCAN", "program": "dft", "energy_above_hull_meV_per_atom": 3, "magnetic_order": "antiferromagnetic", "kind_of_order_is_decided_in_this_method": false}, "notes_on_the_results": {"notes": ["The conductivity isn't settled, since the fitted force constants miss the harmonic forces by 6.6%, where the limit is 5%. That is a failure of the fit, which in a magnet or a metal can come of the electrons changing their state as the atoms move.", "The fitted force constants miss the cubic forces by 39.5%, where the limit is 25%. That is a failure of the fit, which in a magnet or a metal can come of the electrons changing their state as the atoms move. The solution itself came to 5.06 W/(m K), as a mean over directions. That and the figures below may be far off, and count as no values. The force constants were fitted to the forces in 70 randomly displaced supercells, without the long-range forces of Born charges, for which the crystal's gap in r²SCAN is too narrow.", "By direction, the solution came to 4.53 W/(m K) along a, 6.64 along b and 4.01 along c.", "The heat capacity is 2.08 MJ/(m³ K). In displacements as large as classical thermal motion's, the cubic forces are 17% of the harmonic ones. The strongest bonds set that figure, which says little of a loosely held atom. Over all the modes, most of which carry little heat, the phonons' widths are on average 1.5% of their frequencies. Four-phonon collisions make 4% of the scattering of those that carry the heat.", "Half of the heat is carried by phonons below 62 cm⁻¹, and nine tenths below 202, in a spectrum that reaches 526. Half is carried by free paths of over 28 nm, in modes that hold 1.1% of the heat capacity. Half is carried by phonons that are faster than 2.8 km/s, and half by those that live longer than 9.5 ps. These medians follow whichever modes still carry the heat, so more scattering can raise them.", "By frequency, in steps of 50 cm⁻¹ from zero, the shares of the heat are 40, 30, 12, 8, 4 and 2%, with 4% above 300. By branch, counted from the lowest at each wavevector, the first 6 carry 17, 25, 26, 3, 4 and 2%, and the other 24 together 24%.", "These are the 8 modes with the largest shares of the heat on this mesh of 910 wavevectors, each with its number of equivalent wavevectors, its frequency, speed and lifetime, and their joint share: branch 3 at q = (1/5, 0, 0), ×2, 34 cm⁻¹, 5.8 km/s, 56 ps, 3.4%; branch 3 at q = (0, 1/13, 0), ×2, 39 cm⁻¹, 5.7 km/s, 39 ps, 2.8%; branch 3 at q = (0, 0, 1/7), ×2, 35 cm⁻¹, 5.6 km/s, 46 ps, 2.6%; branch 2 at q = (0, 0, 1/7), ×2, 19 cm⁻¹, 3.2 km/s, 110 ps, 2.0%; branch 3 at q = (1/5, 1/13, 0), ×4, 50 cm⁻¹, 5.3 km/s, 18 ps, 1.8%; branch 3 at q = (1/5, 0, −1/7), ×2, 48 cm⁻¹, 5.4 km/s, 38 ps, 1.8%; branch 2 at q = (1/5, 0, 0), ×2, 19 cm⁻¹, 3.2 km/s, 92 ps, 1.7%; branch 3 at q = (0, 1/13, 1/7), ×4, 52 cm⁻¹, 5.4 km/s, 17 ps, 1.7%. The modes nearest Γ also stand for the longer waves that the mesh misses, so their shares, and those of the lowest frequencies, depend on the mesh.", "It would be 4% higher without four-phonon scattering, the same with one isotope of each element, and 1% lower by relaxation times, which treat every collision as resisting the flow. Tunnelling between modes gives 4% of it, or 0.18 W/(m K), which is left out of the shares of the heat above. Our own correction for the longest sound waves, which phono3py's mesh samples poorly, gives 12% of the conductivity. In grains of 100 nm, whose walls scatter every phonon, it is 3.50 W/(m K), or 69% as much. That includes 0.19 W/(m K) of tunnelling, which was calculated again with the walls' scattering added to the modes' widths. Of the heat in those grains, tunnelling aside, half is carried below 83 cm⁻¹ and nine tenths below 233, and the lowest three branches carry 54%. With tunnelling, the conductivity within such a grain is 2.81 W/(m K) along a, 5.20 along b and 2.48 along c. Tunnelling isn't calculated again for the mean values without four-phonon scattering and with one isotope of each element, but is held at 0.18 W/(m K).", "By the fitted force constants, the lowest optical mode at Γ is 98 cm⁻¹, moving the atoms mostly along a, with 98% of its kinetic energy on La; and the lowest mode of the waves that double the cell, at q = (0, 0, 1/2), is 57 cm⁻¹, moving the atoms mostly along b, with 69% of its kinetic energy on La and 13% on V (13% on V2). A mode can be low because its atoms are heavy, so these shares needn't show which atom is held most loosely.", "Its harmonic spectrum, by frozen waves, isn't settled, since shifts of the atoms by about 0.003 Å changed the energy or the moments by more than harmonic forces allow. So its stability isn't known, and the same may have spoilt the numbers here.", "The remaining notes are on the crystal's structure and ground state.", "The magnetic order is undecided, since the lowest states are too close to rank with confidence.", "Without a U, the gap in r²SCAN of a compound with moments on an open d shell can be several times too narrow."]}, "run_times": {"this_property": ["Drawing of randomly displaced supercells: 2 s on 4 vCPUs (AMD EPYC).", "r²SCAN single point, 74 runs (spin-polarised): from 2.2 min (60 atoms, 18 k-points) to 31 min (100 atoms, 30 k-points) on 16 vCPUs (AMD EPYC), summing to 9.7 h.", "phono3py and FourPhonon, phonon Boltzmann transport with three-phonon scattering and randomly sampled four-phonon processes, after a fit of force constants to given forces (10 atoms, 910 three-phonon q-points): 4.4 min on 16 vCPUs (Intel Xeon).", "Together these used 157 vCPU-hours."]}}